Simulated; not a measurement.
{"material": "A free film of monoclinic (P2₁/c) Hf0.5Zr0.5O2 with (111) faces, 6 layers of cations thick, at its crystal's own lattice, bare, doped with 1 × (1 La for Hf and 1 interstitial H) in the cell", "series": ["A free film of Hf0.5Zr0.5O2, 6 layers of cations thick, with 4 in each, at its crystal's own lattice, doped with 1 × (1 La for Hf and 1 interstitial H) in the cell. What changes is the phase and its face.", "A free film of a compound in the phase monoclinic (P2₁/c) with (111) faces, 6 layers of cations thick, at its crystal's own lattice, bare, doped with 1 × (1 La for the host's cation and 1 interstitial H) in the cell. What changes is the compound.", "A free film of monoclinic (P2₁/c) Hf0.5Zr0.5O2 with (111) faces, 6 layers of cations thick, at its crystal's own lattice, bare, doped with 1 × (a dopant's neutral group) in the cell. What changes is the dopant."], "method": "Plane-wave PAW DFT in VASP 6.6.1, with static nuclei and a 600 eV cutoff, on a neutral periodic film of Zr12Hf11LaO48H with 14 Å of vacuum and a dipole correction. It was cut from the crystal's r²SCAN+rVV10 structure (indexed on a cell of 5.107, 5.209 and 5.268 Å at 90.0°, 99.2° and 90.0°), with a face of 7.295 × 7.409 Å at 115.0°. Hf and Zr fill alternate planes, which cross the film. Energies are on a 1×2 k-mesh that is shifted off Γ. Levels are on a 2×2 one with Γ, which can miss a band's edge, and so are HSE06's energies, as differences from r²SCAN+rVV10's. One-shot HSE06 is HSE06's energy and levels on r²SCAN+rVV10's orbitals, without self-consistency. There is no vibrational energy, substrate or electrode. The cell has 24 cation sites, 4 in each layer, so the dopants aren't dilute. At each depth the learned potential PET-MAD, with an electrostatic term of ours, searched their sites and surroundings, from the undoped film's r²SCAN+rVV10 structure. The dopants stay in the named layers of cations, or for an anion beside them, and anything that only balances their charge may lie about a layer further. The middle is only 2 layers under a face's, so it isn't the bulk. It is both central layers, which dopants may share, so the sign of the vacuum's step there can depend on which the search took. A dopant may also take a Zr's place, and that Zr then takes a nearby Hf's in its layer. r²SCAN+rVV10 relaxed the lowest few, with every atom free and steps from PET-MAD, and the other functionals' values are single points on the lowest that keeps the phase, or failing that the lowest. For the solution energy the undoped film takes up 1 cation of hexagonal La2O3 and 0.5 H2O and gives off 1 cation of monoclinic HfO2, with molecules as free ones at 0 K. By our own mark, a doped film keeps its phase if the bonds of the half of its cations that lie furthest from the dopants are, as vectors, within 0.16 Å of the undoped film's on average.", "known_errors": ["r²SCAN+rVV10's segregation energies, against 4 estimated from annealed surfaces (Y in ZrO2 and Al2O3, Ca in MgO and Mg in Al2O3): 143% off on average (our mark is 50%), and 3 are too large in size; 4 of 4 have the right sign. This missed our marks. Their trends across dopants, and the solution energies, are unchecked.", "The crystals' ionisation energies in HSE06, one-shot or self-consistent, against 9 from photoemission on oxides and GaN: 7% off on average (our mark is 10%), and 3 are too large in size; the changes between them are 71% off (mark 50%), and 24 of 27 go the right way. This missed our marks.", "A search with twice the effort, from another seed, found a lower form, by over 0.05 eV a cell, in 3 of 35 of the dopants' depths that keep their phase. The largest gain was 1.05 eV a cell, or 70% of their mean solution energy.", "In PBEsol, Quantum ESPRESSO's energies for each area differ from VASP's by 1.1% on average, in 82 of our bare films.", "On average over the 306 of our bare Hf0.5Zr0.5O2 films that had both, one-shot HSE06 differs from self-consistent HSE06 by 0.2% in the energy for each area, +0.05 eV (+0.6%) in the ionisation energy and +0.13 eV (+2.4%) in the gap.", "A dopant's own empty level may be further off. One-shot gaps are wider than self-consistent ones by 10% in TiO2, 32% in CeO2, and within 5% of them in our other compounds that had both.", "A doped film often has several nearly tied forms, and which is lowest can change the vacuum's step by 1 eV, or as much as its whole size."], "thickness_at_the_crystal's_density_nm": 1.69, "segregation_energy_eV_per_La": {"about": "The film's energy with the dopants there, over that with them in its middle.", "in the top layer": {"r²SCAN+rVV10": -2.783, "r²SCAN": -2.789, "PBEsol": -2.496, "LDA": -2.53, "one-shot HSE06": -2.834, "methods_agree_on_the_sign": "yes"}, "in the second layer": {"r²SCAN+rVV10": -0.976, "r²SCAN": -1.035, "PBEsol": -0.891, "LDA": -0.884, "one-shot HSE06": -1.074, "methods_agree_on_the_sign": "yes"}}, "about_the_edges": "Against the vacuum beside each face. The film's own edges are its last filled and first empty levels, wherever in the film they lie.", "the_undoped_film's_own_edges_eV": {"r²SCAN+rVV10": {"top": {"ionisation_energy": 7.12, "electron_affinity": 2.91}, "bottom": {"ionisation_energy": 7.14, "electron_affinity": 2.93}, "gap": 4.21}, "one-shot HSE06": {"top": {"ionisation_energy": 7.87, "electron_affinity": 2.46}, "bottom": {"ionisation_energy": 7.89, "electron_affinity": 2.48}, "gap": 5.41}}, "about_the_sites": "Coordinations are Hoppe's effective ones, with their weighted bond lengths, and charges are Bader's.", "with_the_dopants": {"in the top layer": {"search": "PET-MAD relaxed 608 starts, of which 0 left the phase, and r²SCAN+rVV10 relaxed 3. Of PET-MAD's starts, 3 came from the forms that like dopants or hosts take. The others ended +0.00 and +0.11 eV from this one.", "r²SCAN+rVV10_change_in_the_bonds_far_from_them_A": 0.01, "that_change_in_each_layer_from_the_top_A": [0.3, 0.12, 0.06, 0.02, 0.01, 0.0], "solution_energy_eV_per_La": {"r²SCAN+rVV10": -1.984, "r²SCAN": -1.883, "PBEsol": -1.755, "LDA": -2.042, "one-shot HSE06": -1.848, "methods_agree_on_the_sign": "yes"}, "change_from_the_undoped_film_in_the_top's_vacuum_over_the_bottom's_eV": {"r²SCAN+rVV10": -0.98, "r²SCAN": -0.98, "PBEsol": -0.96, "LDA": -0.98}, "the_film's_own_edges_eV": {"r²SCAN+rVV10": {"top": {"ionisation_energy": 6.18, "electron_affinity": 1.88}, "bottom": {"ionisation_energy": 7.18, "electron_affinity": 2.88}, "gap": 4.3}, "one-shot HSE06": {"top": {"ionisation_energy": 6.93, "electron_affinity": 1.43}, "bottom": {"ionisation_energy": 7.93, "electron_affinity": 2.42}, "gap": 5.5}}, "r²SCAN+rVV10_sites": [{"what": "La", "depth_under_the_top_layer_A": -0.3, "coordination": 5.8, "bond_A": 2.431, "bader_charge_e": 2.18}, {"what": "H", "depth_under_the_top_layer_A": -2.3, "distances_to_those_before_A": [3.14]}]}, "in the second layer": {"search": "PET-MAD relaxed 632 starts, of which 0 left the phase, and r²SCAN+rVV10 relaxed 2. Of PET-MAD's starts, 3 came from the forms that like dopants or hosts take. The others ended +0.21 eV from this one.", "r²SCAN+rVV10_change_in_the_bonds_far_from_them_A": 0.01, "that_change_in_each_layer_from_the_top_A": [0.41, 0.35, 0.08, 0.03, 0.01, 0.0], "solution_energy_eV_per_La": {"r²SCAN+rVV10": -0.177, "r²SCAN": -0.129, "PBEsol": -0.15, "LDA": -0.396, "one-shot HSE06": -0.088, "methods_agree_on_the_sign": "yes"}, "change_from_the_undoped_film_in_the_top's_vacuum_over_the_bottom's_eV": {"r²SCAN+rVV10": -0.01, "r²SCAN": -0.01, "PBEsol": -0.02, "LDA": -0.02}, "the_film's_own_edges_eV": {"r²SCAN+rVV10": {"top": {"ionisation_energy": 6.64, "electron_affinity": 2.84}, "bottom": {"ionisation_energy": 6.67, "electron_affinity": 2.87}, "gap": 3.8}, "one-shot HSE06": {"top": {"ionisation_energy": 7.38, "electron_affinity": 2.38}, "bottom": {"ionisation_energy": 7.41, "electron_affinity": 2.41}, "gap": 5.0}}, "r²SCAN+rVV10_sites": [{"what": "La", "depth_under_the_top_layer_A": 2.71, "coordination": 7.1, "bond_A": 2.444, "bader_charge_e": 2.18}, {"what": "H", "depth_under_the_top_layer_A": 0.7, "distances_to_those_before_A": [3.71]}]}, "in the middle": {"search": "PET-MAD relaxed 575 starts, of which 0 left the phase, and r²SCAN+rVV10 relaxed 3. Of PET-MAD's starts, 3 came from the forms that like dopants or hosts take. The others ended +0.04 and +0.08 eV from this one.", "r²SCAN+rVV10_change_in_the_bonds_far_from_them_A": 0.03, "that_change_in_each_layer_from_the_top_A": [0.01, 0.04, 0.13, 0.22, 0.09, 0.03], "solution_energy_eV_per_La": {"r²SCAN+rVV10": 0.799, "r²SCAN": 0.906, "PBEsol": 0.741, "LDA": 0.488, "one-shot HSE06": 0.986, "methods_agree_on_the_sign": "yes"}, "change_from_the_undoped_film_in_the_top's_vacuum_over_the_bottom's_eV": {"r²SCAN+rVV10": 0.06, "r²SCAN": 0.06, "PBEsol": 0.06, "LDA": 0.05}, "the_film's_own_edges_eV": {"r²SCAN+rVV10": {"top": {"ionisation_energy": 7.12, "electron_affinity": 2.94}, "bottom": {"ionisation_energy": 7.08, "electron_affinity": 2.9}, "gap": 4.18}, "one-shot HSE06": {"top": {"ionisation_energy": 7.87, "electron_affinity": 2.49}, "bottom": {"ionisation_energy": 7.83, "electron_affinity": 2.45}, "gap": 5.38}}, "r²SCAN+rVV10_sites": [{"what": "La", "depth_under_the_top_layer_A": 8.54, "coordination": 6.7, "bond_A": 2.362, "bader_charge_e": 2.15}, {"what": "H", "depth_under_the_top_layer_A": 6.63, "distances_to_those_before_A": [2.88]}]}}, "r²SCAN+rVV10_structure_with_the_dopants_in_the_top_layer": {"cell_A": [[7.295, 0.0, 0.0], [-3.13, 6.715, 0.0], [0.0, 0.0, 31.6]], "fractional_positions": {"H": "0.9095 0.6501 0.7785", "O": "0.9877 0.6588 0.7534; 0.2156 0.2707 0.7382; 0.6233 0.6959 0.7308; 0.5835 0.1727 0.7234; 0.8234 0.0147 0.6861; 0.2147 0.8648 0.6858; 0.7764 0.5235 0.6752; 0.3531 0.5752 0.6748; 0.3612 0.2466 0.6511; 0.9841 0.3426 0.6406; 0.5303 0.9604 0.6365; 0.9466 0.8463 0.6301; 0.1738 0.6742 0.5984; 0.5808 0.5372 0.5943; 0.1294 0.1680 0.5861; 0.7552 0.2598 0.5786; 0.7122 0.9093 0.5607; 0.3479 0.0042 0.5556; 0.8949 0.6451 0.5464; 0.3010 0.5037 0.5419; 0.5343 0.3339 0.5088; 0.9396 0.1842 0.5028; 0.4841 0.8243 0.4960; 0.1393 0.9287 0.4883; 0.0617 0.5642 0.4728; 0.7114 0.6669 0.4657; 0.2603 0.3157 0.4571; 0.6618 0.1632 0.4520; 0.9004 0.9951 0.4194; 0.3013 0.8384 0.4138; 0.8477 0.4837 0.4057; 0.5036 0.5891 0.3980; 0.4254 0.2269 0.3834; 0.0758 0.3281 0.3755; 0.6227 0.9718 0.3683; 0.0252 0.8215 0.3628; 0.2587 0.6571 0.3295; 0.6637 0.5061 0.3232; 0.2118 0.1431 0.3167; 0.8576 0.2424 0.3098; 0.8052 0.8855 0.2937; 0.4428 0.9882 0.2893; 0.9808 0.6132 0.2735; 0.3786 0.4819 0.2729; 0.6068 0.3108 0.2384; 0.0315 0.1811 0.2318; 0.5837 0.8020 0.2304; 0.2338 0.9065 0.2215", "La": "0.9689 0.3510 0.7154", "Hf": "0.4693 0.3869 0.7076; 0.2611 0.9816 0.6202; 0.8263 0.0577 0.6161; 0.6201 0.6448 0.5305; 0.1839 0.7156 0.5278; 0.9837 0.3058 0.4404; 0.5472 0.3780 0.4381; 0.3472 0.9667 0.3524; 0.9087 0.0345 0.3487; 0.6969 0.6112 0.2624; 0.2917 0.7228 0.2603", "Zr": "0.9168 0.7976 0.7005; 0.5033 0.8842 0.6995; 0.2908 0.4590 0.6144; 0.8526 0.5268 0.6096; 0.6500 0.1166 0.5223; 0.2136 0.1895 0.5205; 0.0137 0.7762 0.4332; 0.5775 0.8478 0.4308; 0.3718 0.4369 0.3433; 0.9400 0.5078 0.3397; 0.7556 0.0978 0.2533; 0.2912 0.1574 0.2513"}}, "run_times": ["a crystal's r²SCAN+rVV10 relaxation in VASP, with steps from PET-MAD, 2 runs (12 atoms): 255 to 473 s each on 16 vCPUs (AMD EPYC).", "a search of the faces with the learned potential PET-MAD, 2 runs (72 atoms): 347 to 479 s each on 16 vCPUs (AMD EPYC, Intel Xeon).", "a film's r²SCAN+rVV10 relaxation in VASP, with steps from PET-MAD, 9 runs (72 to 73 atoms): 765 to 2,047 s each on 16 vCPUs (AMD EPYC, Intel Xeon).", "a search of the dopants' sites with the learned potential PET-MAD, 12 runs (73 atoms): 234 to 462 s each on 32 vCPUs (AMD EPYC, Intel Xeon).", "a search of the dopants' sites with the learned potential PET-MAD, 3 runs (73 atoms): 92 to 137 s each on 8 vCPUs (AMD EPYC).", "a film's single points in VASP, in r²SCAN+rVV10, r²SCAN, PBEsol and the LDA, with Bader's charges by critic2, 4 runs (72 to 73 atoms): 1,982 to 2,878 s each on 16 vCPUs (AMD EPYC, Intel Xeon).", "a film's one-shot HSE06 single point in VASP, after one in r²SCAN+rVV10, 4 runs (72 to 73 atoms): 1,152 to 2,244 s each on 32 vCPUs (AMD EPYC).", "a crystal's single points in VASP, in r²SCAN+rVV10, r²SCAN, PBEsol and the LDA, with Bader's charges by critic2, 2 runs (5 to 12 atoms): 186 to 268 s each on 8 vCPUs (AMD EPYC).", "a crystal's one-shot HSE06 single point in VASP, after one in r²SCAN+rVV10, 3 runs (5 to 12 atoms): 135 to 264 s each on 8 vCPUs (AMD EPYC).", "a crystal's r²SCAN+rVV10 relaxation in VASP, with steps from PET-MAD (5 atoms): 461 s on 8 vCPUs (AMD EPYC).", "a crystal's single points in VASP, in r²SCAN+rVV10, r²SCAN, PBEsol and the LDA, with Bader's charges by critic2 (12 atoms): 176 s on 16 vCPUs (AMD EPYC).", "a molecule's r²SCAN+rVV10 relaxation in VASP, and its single points in the other functionals (3 atoms): 457 s on 16 vCPUs (AMD EPYC)."]}